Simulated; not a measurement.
{"formula": "SrMnGa3", "space_group": "Pm-3m", "property": "magnetic ground state among collinear orders", "method": {"name": "r²SCAN", "program": "dft", "known_error": "On metals of V to Ni other than oxides and halides in our tests, it told rightly whether a magnet has a net moment or is an antiferromagnet in 82 of 96, made strong magnets' net moments 14% too large on average, and gave moments to 13 of 22 that have no magnetic order. Its competing phases and elements may have used any of our builds. Put on one zero, their energies agreed within 0.13 meV per atom in nine of ten, but about one magnetic run in fifty ended in another state."}, "notes": ["The moments are spins alone, and a site's is that within a sphere whose radius is about 0.4 of its atom's shortest bond.", "Plain r²SCAN's moments in the antiferromagnetic metals that we tested were about right where the measured ones are large, but 1 to 2 μB too high where those are about 2 μB or less. Plain r²SCAN also gives moments, small or large, to many metals that have no magnetic order."], "caution": "Some of these results are doubtful; see the notes after them.", "values": {"magnetic_order": "antiferromagnetic", "kind_of_order_is_decided_in_this_method": true, "net_moment_μB_per_formula_unit": 0.0, "site_moments_μB": {"Mn": [2.33, -2.33]}, "list_of_orders": [{"order": "the ground state's order (spins opposed in all of the Mn–Mn pairs at 4.71 Å)", "energy_meV_per_magnetic_atom": -354}, {"order": "spins opposed in 2/3 of the Mn–Mn pairs at 4.71 Å", "energy_meV_per_magnetic_atom": -188}, {"order": "spins opposed in 1/3 of the Mn–Mn pairs at 4.71 Å", "energy_meV_per_magnetic_atom": -22}, {"order": "parallel spins", "energy_meV_per_magnetic_atom": 0}]}, "structure": {"cell": {"a": 4.73}, "sites": [["Sr", "1a", 0, 0, 0], ["Mn", "1b", 0.5, 0.5, 0.5], ["Ga", "3c", 0, 0.5, 0.5]], "relaxed_in": "r²SCAN", "starting_structure": "a calculated one from the Alexandria database"}, "ground_state": {"method": "r²SCAN", "program": "dft", "energy_above_hull_meV_per_atom": 103}, "notes_on_the_results": {"notes": ["By their coarse meshes of k-points, the list's energies can be several meV off.", "Spins are opposed in all of the Mn–Mn pairs at 4.73 Å and in none at 6.69 Å. The spins form alternating (111) layers, 2.7 Å apart.", "This is the lowest state found from nine collinear starts. The list's distances and energies, per Mn, are from rougher runs with fewer k-points, on the structure relaxed from parallel spins. With the two compared states relaxed and with the full k-points, this state lies 364 meV per Mn below parallel spins. The list leaves out the state without moments, which lies at +37."]}}